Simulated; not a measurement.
{"material": "amorphous SiO₂/largely crystalline HfO₂ with an oxide layer of 50% La and 50% U", "family": "dipole layers between amorphous silica and largely crystalline hafnia", "design": {"dopant": "U", "codopant": "La", "share": 50}, "added_cations_1e14_per_cm2": {"La": 3.63, "U": 3.63}, "method": "Learned potentials made this structure. NEP89 quenched the two films, and PET-MAD relaxed them, and then, with every mass set to 25 u, melted the middle of the stack at 5000 K, held it at 3200 K for 4.5 ps, cooled it to 1400 K in 9 ps and then to 100 K, and relaxed it. r²SCAN at 500 eV (PAW, Γ point, dipole correction) then relaxed it for up to 12 steps, towards 0.12 eV/Å. Atoms tagged 0 stayed where the potentials put them, and those tagged 2 moved as one body. The undoped stacks' and crystalline oxides' values were calculated beforehand in the DFT code, with the same PAW files. A threshold shift is the vacuum step of a blank, which is the same stack with a layer of HfO₂, less this stack's.", "check_against_measurements": "This method missed its check: for six elements, differences between mean shifts were 0.32 V off, where 0.25 was allowed and predicting no change gives 0.44. That supports a large change's direction, and not its size. The other quantities are unchecked. No measured shift was compared for U.", "limits": "There is no silicon channel, gate metal or fixed charge, and the layer was put at the interface by hand. The potentials have no explicit long-range electrostatics. PET-MAD's energies favour large dipoles more than r²SCAN's do, so it probably exaggerates differences between layers. The slab's free faces can set its gap. The melt's height is fixed by an assumed volume for each oxide, which the added thickness mostly repeats.", "note": "This is one small glass. Its step scatters from glass to glass by 0.6 to 1.2 V, depending on the layer, so only the mean of many is a prediction. A state's shares are as the DFT code divides it among the atoms, and another division would give other shares.", "zero_of_the_shifts": "The blank only adds HfO₂ to HfO₂, which should shift nothing, yet its vacuum step lies 0.26 ± 0.05 V from that of the stack with no layer, for an unknown cause. So the zero of these shifts is unsure by about that much, and those from the blank were mostly more negative than the measured ones.", "threshold_shift_of_all_cells_V": {"mean": -0.339, "standard_error": 0.064, "cells": 125, "mean_from_the_stack_with_no_layer": -0.081}, "r2SCAN": {"vacuum_step_hafnia_less_silica_eV": -1.026, "slab_gap_eV": 1.796, "highest_filled_state_shares": {"Si": 0.0, "O": 0.94, "Hf": 0.05, "La": 0.0, "U": 0.02}, "lowest_empty_state_shares": {"Si": 0.0, "O": 0.13, "Hf": 0.01, "La": 0.0, "U": 0.86}, "threshold_shift_V": -0.6, "largest_force_left_eV_per_angstrom": 0.108, "dopants": {"La": {"effective_coordination_number": 5.93, "oxygen_bond_angstrom": 2.485, "share_of_its_oxygens_on_Si": 0.17, "share_of_its_oxygens_on_Hf": 0.67}, "U": {"effective_coordination_number": 4.42, "oxygen_bond_angstrom": 2.012, "share_of_its_oxygens_on_Si": 0.15, "share_of_its_oxygens_on_Hf": 0.65}}, "Si_O_Si_bridges": 43, "oxygens_on_one_Si": 10, "O_O_bonds": 0}, "structure_from_the_learned_potentials": {"cell_angstrom": [10.5, 10.5, 30.0], "elements": "Si Si O O Si O O Si O Si Si Si O O O O Si Si O O O O Si O O O O O Si O Si O O O O O Si O Si O Si O O O O O O O O O Si O Si Si Si Si O Si O O O O O Si Si O O O O O O Si O O O O O O Hf O O O O O Hf O O Hf O Hf O O Hf O O O Hf Hf O Hf Hf O O Hf O O O O Hf Hf O Hf Hf Hf O O O O Hf O O O O O O O Hf O Hf Hf O O Hf O O O O Hf Hf Hf O Hf O O O O O O La La O La O O O U U O O O U O O O O La O U O O", "tags": "10011110111001011101001010100101101010011100011111101000111000010011101011221221211222222111112112122221121222212121111222111111212221212121112211111111111111111111111111", "positions_angstrom": [[8.951, 8.564, 15.973], [10.06, 7.42, 6.309], [2.42, 7.739, 7.448], [3.628, 7.975, 9.746], [2.158, 0.5, 12.186], [0.641, 3.343, 9.491], [4.817, 4.127, 12.581], [6.4, 3.985, 6.856], [6.479, 0.308, 11.018], [1.552, 6.246, 12.208], [0.471, 2.557, 13.488], [7.18, 6.887, 6.003], [9.618, 8.591, 7.361], [6.152, 10.456, 13.594], [2.889, 2.609, 8.372], [0.574, 9.516, 9.884], [0.023, 3.97, 10.825], [7.808, 3.71, 9.604], [6.654, 5.325, 5.913], [0.879, 1.029, 13.051], [2.307, 5.9, 5.652], [6.117, 7.909, 5.272], [5.177, 4.699, 11.096], [0.992, 3.598, 6.846], [4.071, 4.258, 10.021], [8.722, 7.001, 5.443], [9.649, 8.871, 12.155], [6.251, 1.048, 8.42], [8.091, 9.01, 7.726], [3.1, 6.718, 12.087], [3.432, 8.661, 8.298], [2.143, 0.927, 10.599], [3.49, 1.114, 12.87], [0.709, 1.144, 8.293], [6.572, 4.068, 10.585], [4.889, 4.062, 7.425], [8.479, 7.96, 12.911], [2.571, 5.163, 8.126], [4.986, 8.916, 5.897], [0.747, 7.23, 11.206], [1.563, 0.162, 9.27], [1.829, 9.401, 12.177], [0.806, 8.001, 5.405], [0.138, 6.085, 7.07], [6.625, 2.439, 6.274], [0.258, 9.77, 18.995], [8.088, 2.072, 9.741], [9.886, 2.445, 14.664], [10.216, 3.037, 12.113], [9.082, 4.495, 10.247], [4.199, 7.498, 11.192], [2.778, 10.134, 8.29], [0.548, 8.798, 11.349], [1.266, 2.675, 8.181], [3.678, 4.028, 8.492], [6.469, 0.862, 6.795], [5.349, 6.333, 11.074], [6.085, 9.699, 12.186], [1.876, 3.311, 13.876], [7.447, 4.266, 8.055], [7.717, 10.283, 6.739], [4.834, 8.659, 7.504], [3.55, 8.438, 5.211], [7.243, 0.651, 9.636], [1.484, 5.181, 6.9], [7.299, 7.582, 7.489], [1.221, 4.876, 11.426], [7.985, 9.74, 9.193], [6.041, 6.238, 14.883], [5.354, 0.035, 5.87], [4.712, 8.881, 11.863], [2.321, 7.546, 5.833], [2.092, 9.665, 15.822], [7.308, 1.857, 16.058], [3.635, 4.461, 24.738], [6.08, 7.955, 24.786], [10.43, 4.951, 20.596], [6.4, 6.203, 22.974], [7.516, 0.955, 23.254], [5.586, 4.459, 17.373], [3.679, 6.2, 22.778], [2.409, 7.984, 21.057], [2.732, 8.677, 18.382], [8.933, 9.703, 22.777], [7.517, 4.454, 23.26], [8.887, 7.956, 24.735], [3.634, 0.956, 24.729], [2.268, 7.952, 23.256], [6.075, 0.951, 24.779], [3.789, 2.749, 13.946], [5.471, 0.202, 17.454], [8.964, 2.966, 19.575], [9.346, 9.513, 20.632], [1.431, 2.816, 19.253], [8.881, 0.957, 24.73], [9.307, 10.103, 16.327], [5.518, 2.376, 16.851], [10.181, 6.203, 24.363], [10.32, 7.609, 20.404], [2.268, 4.454, 23.26], [4.933, 9.701, 24.357], [6.398, 2.705, 22.972], [1.153, 9.704, 22.976], [2.27, 2.35, 17.39], [10.106, 0.834, 20.957], [6.079, 4.45, 24.789], [8.58, 8.708, 14.38], [8.927, 2.708, 22.778], [4.93, 6.202, 24.365], [2.265, 0.955, 23.258], [3.678, 2.711, 22.779], [1.566, 6.168, 20.194], [7.52, 7.953, 23.259], [3.79, 5.344, 17.707], [1.149, 6.203, 22.968], [2.301, 1.045, 21.134], [2.282, 4.333, 21.194], [0.546, 1.466, 16.97], [7.071, 2.872, 20.443], [8.885, 4.461, 24.735], [3.681, 9.701, 22.773], [1.148, 2.704, 22.968], [8.06, 9.731, 19.201], [7.556, 4.696, 21.236], [2.951, 6.784, 16.096], [3.579, 5.823, 19.612], [3.489, 2.812, 20.451], [7.649, 3.357, 13.309], [10.18, 9.702, 24.365], [6.91, 6.092, 17.146], [0.83, 7.951, 24.785], [0.824, 0.955, 24.787], [4.93, 2.704, 24.364], [5.048, 8.957, 19.838], [0.828, 4.451, 24.786], [5.118, 6.951, 17.651], [3.637, 7.954, 24.728], [6.312, 0.087, 19.302], [10.179, 2.704, 24.362], [8.86, 6.21, 20.601], [2.497, 4.243, 16.503], [0.094, 2.723, 20.704], [6.404, 9.702, 22.966], [8.927, 6.205, 22.777], [5.435, 3.388, 14.969], [8.377, 6.373, 13.13], [7.625, 6.006, 18.99], [10.29, 4.842, 16.197], [4.369, 8.91, 16.607], [9.099, 2.837, 17.084], [4.573, 0.944, 20.212], [5.507, 6.324, 20.626], [7.682, 7.885, 16.666], [3.878, 3.096, 18.439], [10.377, 7.812, 16.305], [0.991, 9.804, 17.298], [6.902, 4.831, 14.032], [6.622, 2.127, 18.658], [7.838, 4.717, 15.991], [7.699, 7.849, 21.183], [1.205, 5.97, 15.959], [2.648, 0.552, 18.302], [7.178, 8.502, 12.142], [1.151, 6.232, 13.78], [3.69, 1.854, 15.88], [8.194, 0.813, 14.269], [7.212, 0.994, 21.094], [3.196, 9.821, 20.162], [1.469, 6.002, 18.21], [5.233, 3.802, 20.636]]}, "structure_after_r2SCAN": {"cell_angstrom": [10.5, 10.5, 30.0], "elements": "Si Si O O Si O O Si O Si Si Si O O O O Si Si O O O O Si O O O O O Si O Si O O O O O Si O Si O Si O O O O O O O O O Si O Si Si Si Si O Si O O O O O Si Si O O O O O O Si O O O O O O Hf O O O O O Hf O O Hf O Hf O O Hf O O O Hf Hf O Hf Hf O O Hf O O O O Hf Hf O Hf Hf Hf O O O O Hf O O O O O O O Hf O Hf Hf O O Hf O O O O Hf Hf Hf O Hf O O O O O O La La O La O O O U U O O O U O O O O La O U O O", "tags": "10011110111001011101001010100101101010011100011111101000111000010011101011221221211222222111112112122221121222212121111222111111212221212121112211111111111111111111111111", "positions_angstrom": [[9.216, 9.025, 15.692], [10.06, 7.42, 6.309], [2.42, 7.739, 7.448], [3.62, 8.021, 9.757], [2.199, 0.553, 12.163], [0.635, 3.396, 9.44], [4.859, 4.263, 12.473], [6.4, 3.985, 6.856], [6.493, 0.365, 11.087], [1.564, 6.294, 12.137], [0.598, 2.662, 13.381], [7.18, 6.887, 6.003], [9.618, 8.591, 7.361], [6.097, 10.394, 13.701], [2.889, 2.609, 8.372], [0.651, 9.491, 9.752], [0.029, 4.011, 10.769], [7.818, 3.725, 9.586], [6.654, 5.325, 5.913], [0.964, 1.094, 13.083], [2.307, 5.9, 5.652], [6.117, 7.909, 5.272], [5.198, 4.798, 10.998], [0.992, 3.598, 6.846], [4.057, 4.307, 10.004], [8.722, 7.001, 5.443], [9.605, 9.013, 11.795], [6.251, 1.048, 8.42], [8.091, 9.01, 7.726], [3.128, 6.719, 12.057], [3.432, 8.661, 8.298], [2.125, 0.971, 10.578], [3.557, 1.205, 12.772], [0.709, 1.144, 8.293], [6.579, 4.14, 10.526], [4.889, 4.062, 7.425], [8.58, 8.126, 12.72], [2.571, 5.163, 8.126], [4.986, 8.916, 5.897], [0.79, 7.279, 11.132], [1.593, 0.19, 9.243], [1.821, 9.457, 12.13], [0.806, 8.001, 5.405], [0.138, 6.085, 7.07], [6.625, 2.439, 6.274], [0.68, 10.172, 18.587], [8.071, 2.085, 9.771], [9.976, 2.688, 14.511], [10.29, 2.983, 11.988], [9.081, 4.525, 10.222], [4.205, 7.543, 11.182], [2.778, 10.134, 8.29], [0.594, 8.847, 11.223], [1.266, 2.675, 8.181], [3.678, 4.028, 8.492], [6.469, 0.862, 6.795], [5.389, 6.424, 10.994], [6.056, 9.728, 12.231], [1.989, 3.439, 13.704], [7.447, 4.266, 8.055], [7.717, 10.283, 6.739], [4.834, 8.659, 7.504], [3.55, 8.438, 5.211], [7.228, 0.66, 9.652], [1.484, 5.181, 6.9], [7.299, 7.582, 7.489], [1.207, 4.92, 11.385], [7.95, 9.744, 9.199], [6.28, 6.573, 14.582], [5.354, 0.035, 5.87], [4.683, 8.917, 11.908], [2.321, 7.546, 5.833], [2.54, 10.119, 15.422], [7.443, 2.13, 15.66], [4.061, 5.067, 24.327], [6.506, 8.562, 24.375], [10.816, 5.501, 20.293], [6.826, 6.81, 22.563], [7.943, 1.562, 22.843], [5.918, 4.952, 17.066], [4.105, 6.807, 22.367], [2.807, 8.583, 20.656], [3.196, 9.235, 17.952], [9.36, 10.309, 22.366], [7.943, 5.061, 22.849], [9.314, 8.562, 24.324], [4.06, 1.563, 24.318], [2.694, 8.559, 22.845], [6.501, 1.557, 24.368], [3.9, 2.914, 13.772], [5.731, 0.604, 17.178], [9.306, 3.524, 19.227], [9.759, 10.041, 20.221], [1.764, 3.413, 18.929], [9.307, 1.564, 24.319], [9.571, 10.58, 15.912], [5.736, 2.78, 16.589], [10.608, 6.81, 23.952], [10.737, 8.142, 20.056], [2.694, 5.061, 22.849], [5.359, 10.308, 23.946], [6.825, 3.312, 22.561], [1.58, 10.31, 22.565], [2.496, 2.912, 17.106], [10.499, 1.369, 20.503], [6.505, 5.057, 24.378], [8.842, 8.973, 14.097], [9.353, 3.315, 22.367], [5.357, 6.808, 23.954], [2.691, 1.562, 22.847], [4.104, 3.318, 22.368], [1.95, 6.74, 19.904], [7.946, 8.559, 22.848], [4.17, 5.909, 17.283], [1.575, 6.809, 22.558], [2.704, 1.644, 20.757], [2.736, 4.957, 20.797], [0.922, 1.803, 16.623], [7.407, 3.444, 20.051], [9.312, 5.067, 24.324], [4.107, 10.307, 22.362], [1.574, 3.31, 22.557], [8.506, 10.33, 18.765], [7.933, 5.275, 20.828], [3.129, 7.26, 15.779], [3.934, 6.44, 19.155], [3.843, 3.37, 20.086], [7.747, 3.542, 13.064], [10.606, 10.309, 23.954], [7.274, 6.513, 16.759], [1.256, 8.558, 24.374], [1.25, 1.562, 24.376], [5.356, 3.31, 23.953], [5.472, 9.482, 19.583], [1.254, 5.058, 24.375], [5.485, 7.465, 17.142], [4.063, 8.561, 24.317], [6.723, 0.57, 18.975], [10.605, 3.31, 23.951], [9.251, 6.762, 20.193], [2.856, 4.724, 16.145], [0.405, 3.282, 20.376], [6.83, 10.308, 22.555], [9.353, 6.812, 22.366], [5.575, 3.729, 14.752], [8.585, 6.535, 12.898], [7.994, 6.54, 18.592], [10.647, 5.016, 16.286], [4.937, 9.383, 15.913], [9.291, 2.962, 16.811], [4.962, 1.486, 19.811], [5.873, 6.926, 20.218], [7.903, 8.399, 16.363], [4.217, 3.518, 18.062], [10.621, 8.257, 16.072], [1.445, 10.207, 16.904], [7.063, 5.077, 13.772], [7.022, 2.596, 18.262], [8.132, 5.058, 15.619], [8.135, 8.452, 20.758], [1.386, 6.344, 15.833], [2.916, 1.102, 18.091], [7.151, 8.556, 12.128], [1.129, 6.351, 13.69], [3.897, 2.166, 15.683], [8.31, 1.117, 13.9], [7.581, 1.567, 20.698], [3.599, 10.395, 19.695], [1.706, 6.554, 17.918], [5.599, 4.367, 20.183]]}, "run_times": ["melt and quench of 2 cells with the learned potential PET-MAD, 64 runs (170 atoms): 2,102 to 7,234 s each on 4 vCPUs (AMD EPYC, Intel Xeon).", "r²SCAN relaxation, 128 runs (170 atoms): 391 to 4,549 s each on 16 vCPUs (AMD EPYC, Intel Xeon).", "HSE06 single point, 4 runs (170 atoms): 601 to 2,364 s each on 16 vCPUs (AMD EPYC, Intel Xeon)."]}